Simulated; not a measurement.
{"formula": "La3Ir3Zn2", "space_group": "Cmcm", "property": "optical response and colour of a metal", "method": {"name": "r²SCAN", "program": "dft", "known_error": "In our tests on 21 metals, its reflectance near 633 nm missed the measured one by 4 percentage points in the median, but by 19 to 28 in copper, TiN and AuAl₂, and in an earlier test by 38 in VN."}, "notes": ["The spectrum is that of independent particles, without local fields or spin–orbit coupling. The free electrons' damping isn't calculated, but taken as 0.1 eV. The transitions between bands are smeared by 0.1 eV, and their lifetimes, which would smooth peaks and dips, are left out.", "A reflectance is a flat surface's at normal incidence, and the colour is that of its mirror reflection in daylight. They and ε are means over polarisations. The film is free-standing and has that mean ε, and the sunlight is AM1.5G. The sphere is far smaller than the wavelength, and a value for a range is a mean over photon energy.", "r²SCAN misplaces the f levels of La, so the transitions from or to them are unreliable.", "The lowest plasmon is taken as the first energy at which ε₁ rises through zero with an ε₂ under 2, or under 5 if that zero is sharp. The strongest peak of energy loss can lie far higher. Over 8 eV ε₁ often grazes zero, so the plasmon can be many eV wide, and another zero could have counted. Its energy hasn't been tested against measurement."], "values": {"unscreened_plasma_energy_of_free_electrons_eV": 2.67, "least_unscreened_plasma_energy_over_polarisations_eV": 2.32, "polarisation_of_plasmon_and_onset": "along a", "lowest_plasmon_eV": 13.02, "interband_onset_eV": null, "reflectance_percent": {"450 nm": 54, "550 nm": 55, "633 nm": 55, "650 nm": 54}, "permittivity_at_633_nm": {"ε1": 3.3, "ε2": 24}, "interband_ε2": {"0.5 eV": 71, "0.75 eV": 53, "1 eV": 44, "1.25 eV": 28, "1.5 eV": 25, "2 eV": 24, "3 eV": 15, "5 eV": 6.9}, "colour_CIELAB": {"L*": 79, "a*": -1, "b*": 1, "C*": 2}, "sunlight_absorbed_by_an_opaque_piece_percent": 42, "daylight_through_a_10_nm_film_percent": 19, "width_of_hyperbolic_range_eV": 0.0, "absorption_of_a_small_sphere_in_water_um2_per_um3": {"400 to 700 nm": 13, "700 to 1350 nm": 5.0}, "mean_interband_ε2_from_800_to_2500_nm": 42}, "structure": {"cell": {"a": 4.12, "b": 11.947, "c": 14.332}, "sites": [["La", "4c", 0, 0.1544, 0.25], ["La", "8f", 0, 0.425, 0.1122], ["Ir", "4c", 0, 0.8265, 0.25], ["Ir", "8f", 0, 0.1019, 0.0415], ["Zn", "8f", 0, 0.2772, 0.5771]], "relaxed_in": "r²SCAN", "starting_structure": "a calculated one from the Alexandria database"}, "ground_state": {"method": "r²SCAN", "program": "dft", "energy_above_hull_meV_per_atom": 66, "magnetic_order": "none"}, "notes_on_the_results": {"notes": ["The free electrons' plasma energy is 2.67 eV (3.2 along a, 2.4 along b and 2.3 along c). The plasmon is given for light polarised along a, where the crystal conducts best. That polarisation's ε₁ first rises through zero at 0.75 eV, but with an ε₂ of 55 that is too damped to count as a plasmon. The lowest zero that is sharp, or has little loss, is the plasmon at 13.02 eV.", "For light polarised along a, the ε₂ of the transitions between bands is already over 1 at 0.3 eV, the lowest energy that is looked at, so no onset is given. A clear window, in which it stays under 1 just above the plasmon, is looked for only where the plasmon lies under 5 eV.", "At 633 nm, depending on the polarisation, it reflects 57% along a, 54% along b and 54% along c, a contrast of 3 points.", "The absorption of a small sphere of it in water has no strong, clear peak between 0.5 and 5 eV, but rises to 78 μm² per μm³ by 5 eV. The sphere's plasmon needs ε₁ near −3.5 and a small ε₂.", "From 0.3 eV, the lowest energy that is looked at, to 0.74 eV, ε₁ is negative for one polarisation and positive for another, and that is the widest of several such stretches. But to count as hyperbolic it has to be larger in size than ε₂ in both, and no such range is 0.05 eV wide. Within that stretch it comes nearest at 0.48 eV, where ε is −27 + 91i along a, 20 + 68i along b and 7.8 + 80i along c."]}, "run_times": {"this_property": ["r²SCAN single point with independent-particle optics (16 atoms, 225 k-points, 312 bands, k·p interpolation between the k-points): 92 s on 16 vCPUs (AMD EPYC)."]}}